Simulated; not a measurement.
{"formula": "Mg4HgS5", "space_group": "R3m", "property": "doping limits", "method": {"name": "r²SCAN supercells of the charged native defects, at one k-point, corrected for their size, and set against HSE06's band edges", "program": "VASP 6.6.1, with our DFT code for the band edges and the permittivity, and pydefect 0.10.1 for the correction", "known_error": "Where two crystals' limits differed by 0.75 eV or more, the one with the lower value had reached the higher measured carrier density in 26 of 26 p-type pairs, mostly against three oxides, and 36 of 47 n-type ones, and in wide gaps the limits can be too hopeful by 0.7 eV or more."}, "notes": ["The limits are from vacancies of Mg, Hg and S; interstitial Mg, Hg and S; the antisites S on Mg, S on Hg, Mg on S and Hg on S. Of the sites of Mg and S, only three each were calculated. Net charges are in brackets, with any spin. With its electrons paired, each is taken at its usual charges, or, if it has none, at growing charges of both signs, up to one that is too great for it, and beyond 4 only as far as its ions' full charges lead. Unpaired electrons are tried where one of those states has a level for them. A listed state needn't be the defect's stable one anywhere in the gap, and at a high charge may include carriers that the host traps beside it. The supercell has 70 atoms, and its images lie 10.7 Å apart. There, at one mean-value k-point, away from Γ, VASP relaxed 112 defect structures with PBEsol, and then, with r²SCAN, each defect's best at each charge that it held. A relaxation stops, often at its first step in the second functional, once it is predicted to gain under 4 meV more in the first or 8 meV in the second, and that gain is counted. One that runs out of steps may have up to 50 meV left. The size correction (after Kumagai and Oba) uses a static permittivity of 7.3 to 8.7 by axis.", "A limit is the Fermi level at which the first of these native defects costs nothing, and says nothing of whether a dopant dissolves or is shallow.", "The remaining notes are on the crystal's structure and ground state.", "The gap in r²SCAN is typically 20 to 30% too narrow, by our tests."], "caution": "Some of these results are doubtful; see the notes after them.", "structure": {"cell": {"a": 4.044, "c": 49.432}, "sites": [["Mg", "3a", 0, 0, 0], ["Mg", "3a", 0, 0, 0.1969], ["Mg", "3a", 0, 0, 0.3988], ["Mg", "3a", 0, 0, 0.7978], ["Hg", "3a", 0, 0, 0.597], ["S", "3a", 0, 0, 0.1472], ["S", "3a", 0, 0, 0.3492], ["S", "3a", 0, 0, 0.5454], ["S", "3a", 0, 0, 0.7482], ["S", "3a", 0, 0, 0.9505]], "relaxed_in": "r²SCAN", "starting_structure": "a calculated one from the Alexandria database"}, "values": {"host_band_gap_eV": 2.28, "p_type_limit_above_valence_band_eV": null, "n_type_limit_below_conduction_band_eV": 0.13, "growth_for_these_limits": "the best for each doping"}, "ground_state": {"method": "r²SCAN", "program": "our DFT code", "energy_above_hull_meV_per_atom": 38, "magnetic_order": "none"}, "notes_on_the_results": {"notes": ["Aligned by the mean electrostatic potential, HSE06's valence-band top lies 0.40 eV below r²SCAN's, and its conduction-band bottom 0.17 eV above r²SCAN's, whose gap is 1.72 eV with the supercell's settings. These values leave out spin–orbit coupling, which narrows the ground state's gap by 0.03 eV. The chemical potentials are bounded by the crystal's competing phases, calculated in our DFT code with r²SCAN at 0 K. Any lower form of its own formula is ignored. These energies put the crystal 38 meV per atom above its competing phases of other formulas, so it is taken as level with them, which narrows the chemical potentials' range or fixes them.", "p-type limit: not settled, since the whole cell rearranged around one form of Mg on S (4+), which might pin first. The structures that did settle put it at −0.02 eV or more, counted from the valence-band top into the gap. Only with the Fermi level at that value would interstitial Mg (2+) cost nothing. This is with chemical potentials, counted from the elements at 0 K, of −3.35 eV for Mg, −0.48 eV for Hg and 0.00 eV for S, in equilibrium with elemental S, solid HgS from the Materials Project and solid MgS from the Materials Project.", "In that growth, with the Fermi level at the valence-band top, the formation energies, in the order in which the donors would pin it, are 0.03 eV for interstitial Mg (2+), 0.24 eV for the S vacancy (2+), 0.49 eV for Hg on S (2+), 0.50 eV for interstitial Hg (2+), 0.91 eV for S on Hg (2+), 2.02 eV for Hg on S (4+), 1.08 eV for S on Mg (2+), 1.65 eV for S on Hg (3+, spin 1/2), 2.54 eV for Mg on S (4+), 1.94 eV for Hg on S (3+, spin 1/2), 1.95 eV for S on Mg (3+, spin 1/2), 3.08 eV for S on Mg (4+), 3.21 eV for S on Hg (4+), 2.69 eV for Mg on S (3+, spin 1/2), 1.04 eV for S on Hg (+, spin 1/2), 2.33 eV for Mg on S (2+), 1.29 eV for the S vacancy (+, spin 1/2), 1.32 eV for S on Mg (+, spin 1/2), 2.00 eV for Hg on S (+, spin 1/2), 2.02 eV for interstitial Hg (+, spin 1/2), 2.16 eV for interstitial Mg (+, spin 1/2) and 4.03 eV for Mg on S (+, spin 1/2). Where a defect costs more at a greater charge, by these energies it never takes that charge with the Fermi level in the gap. Interstitial Mg (2+) has 4 S at 2.39 to 2.47 Å.", "n-type limit: 0.13 eV, counted from the conduction-band bottom into the gap. With the Fermi level there, the Hg vacancy (2−) costs nothing. By HSE06's edges that is too near the edge to tell whether n-type doping is hindered. This is with chemical potentials, counted from the elements at 0 K, of −2.87 eV for Mg, 0.00 eV for Hg and −0.48 eV for S, in equilibrium with elemental Hg, solid HgS from the Materials Project and solid MgS from the Materials Project.", "In that growth, with the Fermi level at the conduction-band bottom, the formation energies, in the order in which the acceptors would pin it, are −0.26 eV for the Hg vacancy (2−), −0.05 eV for the Mg vacancy (2−), 0.26 eV for the S vacancy (2−), 0.61 eV for the S vacancy (−, spin 1/2), 2.64 eV for S on Mg (4−), 1.38 eV for S on Mg (2−), 3.22 eV for Hg on S (4−), 2.57 eV for Hg on S (3−, spin 1/2), 2.68 eV for S on Mg (3−, spin 1/2), 1.79 eV for Hg on S (2−), 2.03 eV for interstitial S (2−), 2.12 eV for Mg on S (2−), 4.83 eV for Mg on S (4−), 1.31 eV for the Hg vacancy (−, spin 1/2), 4.04 eV for Mg on S (3−, spin 1/2), 1.43 eV for the Mg vacancy (−, spin 1/2), 1.81 eV for Hg on S (−, spin 1/2), 2.06 eV for S on Mg (−, spin 1/2), 2.46 eV for Mg on S (−, spin 1/2) and 2.70 eV for interstitial S (−, spin 1/2). Where a defect costs more at a greater charge, by these energies it never takes that charge with the Fermi level in the gap. Around the Hg vacancy (2−), its 4 nearest S (at first 2.54 Å away) move by up to 0.4 Å inwards.", "A hole or an electron in a wide orbital that is made of a band's own states is taken to move with that band's edge from r²SCAN to HSE06. The formation energies above include that change, which is 0.17 eV for interstitial Mg (+, spin 1/2) and 0.40 eV for the Hg vacancy (−, spin 1/2)."]}, "run_times": {"this_property": ["Our DFT code, r²SCAN single point (10 atoms, 49 k-points): 8 s on 4 vCPUs (AMD EPYC).", "Our DFT code, HSE06 single point (10 atoms, 49 k-points): 19 s on 16 vCPUs (Intel Xeon).", "Our DFT code, r²SCAN single point with band energies (10 atoms, 100 k-points, bands at 4 k-points): 6 s on 4 vCPUs (AMD EPYC).", "Our DFT code, r²SCAN DFPT Γ-point phonons, permittivity and Born charges with their ground state (10 atoms, 100 k-points, further k-points of its own for the field's response): 55 s on 16 vCPUs (AMD EPYC).", "pydefect, finite-size charge corrections, 154 runs: 2 to 4 s each on 4 vCPUs, summing to 6.6 min.", "Its runs, timed or not, include those on the perfect crystal, and any on an element, but not those behind its hull of competing phases."]}}